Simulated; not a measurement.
{"material": "amorphous Al₀.₇Ga₀.₃O₁.₀₉N₀.₂₇ on Ge", "family": "amorphous insulators on silicon, germanium and other cubic channels", "design": {"channel": "Ge", "host": "Al", "guest": "Ga", "share": 0.3, "nitrogen": 0.2}, "what": "one periodic stack of amorphous Al₀.₇Ga₀.₃O₁.₀₉N₀.₂₇ and Ge(001), with two interfaces", "formula": "Al47Ga20Ge88N21O85", "method": "A stack is periodic, with two abrupt interfaces on Ge(001), and has no native oxide, interlayer, hydrogen or fixed charge. The insulator has just enough extra anions to take the electrons of the faces' cut bonds. The insulator was melted and quenched between the faces by the learned potential PET-MAD, with every mass set to 25 u, under restraints that keep the channel whole, its back bonds free of anions, the anions apart and the film unpolarised. Then r²SCAN relaxed it for up to about eight steps at one k-point, with the channel's inner planes held, and lined up the two sides by the potentials at their atoms. The insulator's edges are medians over 6 cells of the glass alone, which PET-MAD quenched and r²SCAN relaxed. They are from PBE0 with 1/ε∞ of exact exchange, in one snapshot of PET-MAD's zero-point and 300 K vibrations. The channel's edges are HSE06's at r²SCAN's lattice, with the valence edge raised as spin–orbit coupling raises r²SCAN's. The code is our DFT code, but for the channel's lattice and spin–orbit shift and the glass's ε∞, which are VASP's.", "check_against_measurements": {"summary": "This method failed its check, against internal photoemission from one group on 12 channels and photoemission from seven groups on silicon. Between channels, a change in the insulator's conduction edge over the channel's valence edge was 0.68 eV off (root mean square), where 0.5 was allowed and predicting no change gives 0.70. A change of insulator was 0.69 eV off for electrons, against 0.64, and 0.87 for holes, against 0.92. Without silica, both were about twice as far off as predicting no change. Against internal photoemission, the conduction edges of insulators other than silica lay 0.5 eV too low on silicon, on average, and 0.5 eV too high on germanium. Barriers for holes were 0.7 eV too high on average, and Al₂O₃'s and HfO₂'s on silicon 0.9 to 2.3 eV too high. Nine of the alloy channels weren't compared, SiGe among them. The channel's gap, which the barrier for electrons subtracts, is unchecked, as are the density, the permittivity and the bonds.", "properties": {}}, "caveats": ["The potential feels no long-range field, and it sets where the ions near the interface end up, and so the interface's dipole. Melting eight pairs again in r²SCAN moved their mean barriers by up to 0.7 eV, and the standard errors leave that out.", "A stack has a gap if r²SCAN gives it over 0.3 eV at its one k-point. The others are averaged in, and the mean is unsound if they are the majority.", "By our own rule, a cell is partly crystallised if its cations' strongest Bragg peak is over half a perfect crystal's. Glassy ones have 0.15 to 0.4 of it, and some lie between.", "The hybrid's gaps of these glasses can miss those of real films by about 2 eV either way. Silica's is 9.9 eV against a measured 8.9 (Afanas'ev and Stesmans, 2000)."], "against_photoemission": "This very pair wasn't compared. In the check's Al₂O₃ on Ge, the insulator's conduction edge over the channel's valence edge is 0.58 eV above one group's measured value, and the barrier for holes is 0.48 eV above what follows from that group's gap of the insulator. Nitrogen moves the valence edge, and this design may miss by another amount.", "this_stack": {"electron_barrier_ev": 1.391, "hole_barrier_ev": 2.92, "r2scan_gap_at_one_k_point_ev": 0.651}, "mean_of_all_stacks": {"electron_barrier_ev": 1.652, "hole_barrier_ev": 2.66, "percent_with_a_gap": 70.0}, "partly_crystallised": false, "strongest_bragg_peak_of_the_cations": 0.221, "mean_atom_of_the_channel_faces": {"bonds_to_insulator_anions": 2.0, "bonds_to_insulator_cations": 0.188, "bonds_along_the_face": 0.0, "share_with_under_four_bonds": 0.0}, "largest_force_left_ev_angstrom": 0.065, "quench_ps": 13.8, "structure_from_learned_potential": {"lattice_angstrom": [[11.361, 0.0, 0.0], [0.0, 11.361, 0.0], [0.0, 0.0, 32.442]], "sites_fractional": [["Ge", 0.9621, 0.964, 0.4413], ["Ge", 0.2431, 0.245, 0.434], ["Ge", 0.0077, 0.5718, 0.4508], ["Ge", 0.2517, 0.7737, 0.4418], ["Ge", 0.5262, 0.0157, 0.4417], ["Ge", 0.7263, 0.241, 0.4369], ["Ge", 0.5664, 0.5562, 0.4548], ["Ge", 0.753, 0.7588, 0.4276], ["Ge", 0.1132, 0.3935, 0.4003], ["Ge", 0.3777, 0.12, 0.3953], ["Ge", 0.1204, 0.882, 0.3931], ["Ge", 0.3891, 0.63, 0.4053], ["Ge", 0.6182, 0.3938, 0.3992], ["Ge", 0.8745, 0.1256, 0.3973], ["Ge", 0.6215, 0.8834, 0.3904], ["Ge", 0.8848, 0.6324, 0.3898], ["Ge", 0.0032, 0.2565, 0.3533], ["Ge", 0.2522, 0.0008, 0.3502], ["Ge", 0.0081, 0.7549, 0.3478], ["Ge", 0.2559, 0.5015, 0.3555], ["Ge", 0.5013, 0.2556, 0.353], ["Ge", 0.7544, 0.0053, 0.3499], ["Ge", 0.4946, 0.7498, 0.3522], ["Ge", 0.7531, 0.4982, 0.3518], ["Ge", 0.125, 0.125, 0.3064], ["Ge", 0.375, 0.375, 0.3064], ["Ge", 0.125, 0.625, 0.3064], ["Ge", 0.375, 0.875, 0.3064], ["Ge", 0.625, 0.125, 0.3064], ["Ge", 0.875, 0.375, 0.3064], ["Ge", 0.625, 0.625, 0.3064], ["Ge", 0.875, 0.875, 0.3064], ["Ge", 0.0, 0.0, 0.2626], ["Ge", 0.25, 0.25, 0.2626], ["Ge", 0.0, 0.5, 0.2626], ["Ge", 0.25, 0.75, 0.2626], ["Ge", 0.5, 0.0, 0.2626], ["Ge", 0.75, 0.25, 0.2626], ["Ge", 0.5, 0.5, 0.2626], ["Ge", 0.75, 0.75, 0.2626], ["Ge", 0.125, 0.375, 0.2189], ["Ge", 0.375, 0.125, 0.2189], ["Ge", 0.125, 0.875, 0.2189], ["Ge", 0.375, 0.625, 0.2189], ["Ge", 0.625, 0.375, 0.2189], ["Ge", 0.875, 0.125, 0.2189], ["Ge", 0.625, 0.875, 0.2189], ["Ge", 0.875, 0.625, 0.2189], ["Ge", 0.0, 0.25, 0.1751], ["Ge", 0.25, 0.0, 0.1751], ["Ge", 0.0, 0.75, 0.1751], ["Ge", 0.25, 0.5, 0.1751], ["Ge", 0.5, 0.25, 0.1751], ["Ge", 0.75, 0.0, 0.1751], ["Ge", 0.5, 0.75, 0.1751], ["Ge", 0.75, 0.5, 0.1751], ["Ge", 0.125, 0.125, 0.1313], ["Ge", 0.375, 0.375, 0.1313], ["Ge", 0.125, 0.625, 0.1313], ["Ge", 0.375, 0.875, 0.1313], ["Ge", 0.625, 0.125, 0.1313], ["Ge", 0.875, 0.375, 0.1313], ["Ge", 0.625, 0.625, 0.1313], ["Ge", 0.875, 0.875, 0.1313], ["Ge", 0.9973, 0.0073, 0.0891], ["Ge", 0.2564, 0.2528, 0.0833], ["Ge", 0.002, 0.4967, 0.0899], ["Ge", 0.2529, 0.7549, 0.0892], ["Ge", 0.4961, 0.0059, 0.0848], ["Ge", 0.7534, 0.249, 0.0874], ["Ge", 0.4985, 0.4998, 0.0866], ["Ge", 0.7449, 0.7551, 0.0893], ["Ge", 0.1265, 0.3891, 0.0426], ["Ge", 0.3864, 0.1334, 0.0353], ["Ge", 0.134, 0.8912, 0.0488], ["Ge", 0.3774, 0.6365, 0.0452], ["Ge", 0.6352, 0.3776, 0.0449], ["Ge", 0.8865, 0.137, 0.0428], ["Ge", 0.635, 0.8874, 0.0437], ["Ge", 0.8743, 0.6236, 0.0518], ["Ge", 0.0113, 0.2622, 0.9978], ["Ge", 0.2123, 0.0372, 0.9987], ["Ge", 0.9996, 0.7579, 0.0175], ["Ge", 0.221, 0.5498, 0.0017], ["Ge", 0.5463, 0.2546, 0.9935], ["Ge", 0.7977, 0.9784, 0.0027], ["Ge", 0.5226, 0.7445, 0.0039], ["Ge", 0.7479, 0.5197, 0.0028], ["N", 0.5038, 0.6034, 0.8978], ["O", 0.9002, 0.761, 0.7515], ["Al", 0.507, 0.4116, 0.5423], ["Ga", 0.9429, 0.9343, 0.7477], ["O", 0.6593, 0.1803, 0.9666], ["O", 0.7075, 0.5048, 0.6267], ["Al", 0.7837, 0.6569, 0.5135], ["O", 0.2111, 0.3873, 0.6214], ["Al", 0.0899, 0.9189, 0.5814], ["O", 0.0552, 0.4763, 0.7007], ["O", 0.1993, 0.156, 0.4794], ["Ga", 0.9402, 0.0107, 0.6543], ["Al", 0.9608, 0.4486, 0.5337], ["O", 0.5769, 0.7055, 0.6085], ["O", 0.7865, 0.992, 0.9465], ["Al", 0.4577, 0.3017, 0.9083], ["Al", 0.3036, 0.2561, 0.5147], ["O", 0.0647, 0.8812, 0.7844], ["O", 0.4383, 0.023, 0.8204], ["N", 0.8905, 0.8486, 0.993], ["O", 0.2542, 0.5731, 0.8629], ["O", 0.215, 0.7402, 0.9185], ["Ga", 0.6473, 0.6073, 0.9286], ["N", 0.2424, 0.0019, 0.9433], ["Ga", 0.8971, 0.7477, 0.8583], ["Al", 0.9038, 0.4598, 0.687], ["Al", 0.4006, 0.1059, 0.6631], ["Al", 0.5615, 0.7806, 0.7283], ["Al", 0.5317, 0.2706, 0.7216], ["Al", 0.8214, 0.0365, 0.8358], ["O", 0.5872, 0.2997, 0.6646], ["Al", 0.2856, 0.7292, 0.7527], ["Al", 0.27, 0.8346, 0.6575], ["O", 0.6372, 0.7929, 0.6808], ["O", 0.8623, 0.0451, 0.7784], ["O", 0.7773, 0.0215, 0.6752], ["Ga", 0.8471, 0.8323, 0.9369], ["Al", 0.7986, 0.643, 0.744], ["Ga", 0.1486, 0.5056, 0.6532], ["O", 0.1962, 0.0106, 0.5558], ["Ga", 0.726, 0.2889, 0.8548], ["Al", 0.2119, 0.1674, 0.9305], ["Al", 0.346, 0.0548, 0.5709], ["O", 0.334, 0.8286, 0.7901], ["O", 0.4691, 0.2304, 0.7718], ["O", 0.808, 0.5833, 0.6952], ["Al", 0.7552, 0.3783, 0.7538], ["O", 0.6485, 0.6753, 0.7549], ["O", 0.7842, 0.1365, 0.8778], ["O", 0.1574, 0.2693, 0.896], ["N", 0.4101, 0.1459, 0.5321], ["O", 0.3712, 0.1729, 0.9213], ["O", 0.5548, 0.0634, 0.6587], ["O", 0.3633, 0.7187, 0.6431], ["Ga", 0.1868, 0.0006, 0.4964], ["Al", 0.181, 0.483, 0.7343], ["O", 0.5327, 0.9606, 0.494], ["Al", 0.4219, 0.8689, 0.5183], ["O", 0.8436, 0.5471, 0.5508], ["Al", 0.7337, 0.1339, 0.7687], ["O", 0.7241, 0.1118, 0.5398], ["Al", 0.6521, 0.9367, 0.657], ["O", 0.0727, 0.1232, 0.8272], ["O", 0.4856, 0.7373, 0.5386], ["O", 0.5605, 0.0074, 0.9195], ["O", 0.5384, 0.5557, 0.6725], ["N", 0.5417, 0.8218, 0.8476], ["O", 0.7834, 0.5169, 0.9468], ["N", 0.6845, 0.9261, 0.6021], ["O", 0.4359, 0.9264, 0.5708], ["O", 0.9871, 0.4494, 0.4818], ["Al", 0.4052, 0.5194, 0.8597], ["O", 0.4289, 0.6813, 0.7301], ["N", 0.0335, 0.9384, 0.4907], ["Ga", 0.5571, 0.8421, 0.9079], ["Al", 0.0401, 0.7799, 0.5008], ["Al", 0.9074, 0.4308, 0.9184], ["Al", 0.7604, 0.2645, 0.5307], ["Ga", 0.5873, 0.9299, 0.8072], ["O", 0.2795, 0.5374, 0.9513], ["N", 0.1326, 0.1707, 0.9801], ["O", 0.0881, 0.6325, 0.6292], ["O", 0.8091, 0.5124, 0.7771], ["Al", 0.1546, 0.2479, 0.8394], ["O", 0.8358, 0.8735, 0.4521], ["N", 0.9823, 0.6355, 0.8246], ["O", 0.9301, 0.3288, 0.9585], ["O", 0.5574, 0.5082, 0.5054], ["N", 0.9287, 0.9645, 0.5967], ["Al", 0.0331, 0.7242, 0.7792], ["O", 0.8426, 0.8954, 0.8504], ["O", 0.3779, 0.8989, 0.8934], ["Ga", 0.4369, 0.6413, 0.586], ["O", 0.1294, 0.6814, 0.4681], ["Al", 0.7768, 0.0522, 0.5862], ["O", 0.4969, 0.4766, 0.5931], ["Al", 0.6909, 0.0979, 0.9217], ["N", 0.4943, 0.5516, 0.8151], ["O", 0.9234, 0.4344, 0.6319], ["O", 0.602, 0.4091, 0.7404], ["O", 0.9262, 0.6785, 0.4917], ["O", 0.2108, 0.9251, 0.8502], ["O", 0.3362, 0.3262, 0.4655], ["N", 0.1683, 0.6219, 0.7686], ["Al", 0.5922, 0.8196, 0.5712], ["Ga", 0.3929, 0.9778, 0.762], ["O", 0.6752, 0.0611, 0.8129], ["O", 0.795, 0.2965, 0.4806], ["O", 0.4934, 0.3552, 0.9572], ["O", 0.0573, 0.505, 0.9139], ["O", 0.6089, 0.2936, 0.5396], ["O", 0.2748, 0.5309, 0.6923], ["N", 0.5435, 0.9229, 0.7507], ["Ga", 0.5432, 0.5441, 0.7629], ["Ga", 0.9181, 0.2787, 0.6118], ["Ga", 0.4628, 0.1948, 0.8275], ["Al", 0.1912, 0.4315, 0.8899], ["Al", 0.4056, 0.0211, 0.926], ["O", 0.2238, 0.8081, 0.711], ["O", 0.3137, 0.1414, 0.6178], ["Al", 0.839, 0.5488, 0.6053], ["O", 0.6103, 0.1459, 0.4628], ["O", 0.1243, 0.4028, 0.838], ["N", 0.4572, 0.7922, 0.9566], ["Ga", 0.1365, 0.5594, 0.8227], ["Al", 0.2328, 0.4346, 0.5667], ["O", 0.1607, 0.8795, 0.6256], ["O", 0.2825, 0.5948, 0.5751], ["Ga", 0.5877, 0.6637, 0.8429], ["O", 0.3516, 0.3941, 0.886], ["O", 0.739, 0.7731, 0.5456], ["N", 0.5639, 0.2553, 0.869], ["N", 0.9647, 0.7528, 0.9104], ["Al", 0.2209, 0.8871, 0.9033], ["O", 0.8906, 0.3181, 0.5564], ["O", 0.2979, 0.2209, 0.8202], ["Ga", 0.8225, 0.8277, 0.5924], ["O", 0.0787, 0.7751, 0.5542], ["O", 0.3241, 0.9761, 0.6779], ["O", 0.8405, 0.342, 0.7118], ["O", 0.2277, 0.3518, 0.7534], ["Al", 0.5761, 0.4359, 0.6383], ["O", 0.6224, 0.6165, 0.9882], ["Al", 0.3089, 0.2233, 0.76], ["O", 0.6981, 0.7657, 0.9244], ["Al", 0.8488, 0.5293, 0.8307], ["Al", 0.6722, 0.6526, 0.6499], ["O", 0.7531, 0.2723, 0.7943], ["O", 0.0895, 0.5071, 0.5564], ["O", 0.1855, 0.2776, 0.5548], ["O", 0.6634, 0.1776, 0.7236], ["O", 0.3569, 0.3932, 0.5384], ["Al", 0.1485, 0.0026, 0.8073], ["N", 0.0221, 0.9894, 0.7019], ["N", 0.2923, 0.8701, 0.4848], ["N", 0.8361, 0.4081, 0.868], ["Al", 0.3987, 0.615, 0.6803], ["Al", 0.3741, 0.8865, 0.8392], ["Al", 0.5644, 0.1379, 0.5192], ["O", 0.391, 0.2103, 0.7035], ["O", 0.0926, 0.6541, 0.9849], ["Ga", 0.1826, 0.9791, 0.7128], ["Al", 0.1851, 0.2346, 0.6071], ["N", 0.6919, 0.6551, 0.4658], ["N", 0.2466, 0.0565, 0.7603], ["O", 0.0446, 0.19, 0.6265], ["Ga", 0.3684, 0.6684, 0.9307], ["O", 0.8202, 0.6948, 0.6243], ["Al", 0.1351, 0.6469, 0.5791], ["Al", 0.6843, 0.1663, 0.6674], ["O", 0.7529, 0.646, 0.849], ["O", 0.7827, 0.1837, 0.6206], ["Al", 0.0818, 0.6579, 0.9279]]}, "structure_after_r2scan": {"lattice_angstrom": [[11.361, 0.0, 0.0], [0.0, 11.361, 0.0], [0.0, 0.0, 32.442]], "sites_fractional": [["Ge", 0.9557, 0.9576, 0.4384], ["Ge", 0.244, 0.2313, 0.4313], ["Ge", 0.026, 0.5332, 0.439], ["Ge", 0.2378, 0.7634, 0.4382], ["Ge", 0.5254, 0.0044, 0.4371], ["Ge", 0.7182, 0.2356, 0.4348], ["Ge", 0.5523, 0.5492, 0.4507], ["Ge", 0.7518, 0.7475, 0.4277], ["Ge", 0.1263, 0.3797, 0.3952], ["Ge", 0.3763, 0.1095, 0.3929], ["Ge", 0.1116, 0.8756, 0.3908], ["Ge", 0.3829, 0.6296, 0.4039], ["Ge", 0.6133, 0.3891, 0.3976], ["Ge", 0.8696, 0.123, 0.3974], ["Ge", 0.6239, 0.8714, 0.3884], ["Ge", 0.8837, 0.6229, 0.3908], ["Ge", 0.9971, 0.2521, 0.3522], ["Ge", 0.2463, 0.9947, 0.3488], ["Ge", 0.0003, 0.7472, 0.3468], ["Ge", 0.2584, 0.5028, 0.3532], ["Ge", 0.4985, 0.2511, 0.3517], ["Ge", 0.7524, 0.002, 0.3493], ["Ge", 0.4908, 0.7464, 0.3503], ["Ge", 0.7498, 0.4956, 0.3508], ["Ge", 0.125, 0.125, 0.3064], ["Ge", 0.375, 0.375, 0.3064], ["Ge", 0.125, 0.625, 0.3064], ["Ge", 0.375, 0.875, 0.3064], ["Ge", 0.625, 0.125, 0.3064], ["Ge", 0.875, 0.375, 0.3064], ["Ge", 0.625, 0.625, 0.3064], ["Ge", 0.875, 0.875, 0.3064], ["Ge", 0.0, 0.0, 0.2626], ["Ge", 0.25, 0.25, 0.2626], ["Ge", 0.0, 0.5, 0.2626], ["Ge", 0.25, 0.75, 0.2626], ["Ge", 0.5, 0.0, 0.2626], ["Ge", 0.75, 0.25, 0.2626], ["Ge", 0.5, 0.5, 0.2626], ["Ge", 0.75, 0.75, 0.2626], ["Ge", 0.125, 0.375, 0.2189], ["Ge", 0.375, 0.125, 0.2189], ["Ge", 0.125, 0.875, 0.2189], ["Ge", 0.375, 0.625, 0.2189], ["Ge", 0.625, 0.375, 0.2189], ["Ge", 0.875, 0.125, 0.2189], ["Ge", 0.625, 0.875, 0.2189], ["Ge", 0.875, 0.625, 0.2189], ["Ge", 0.0, 0.25, 0.1751], ["Ge", 0.25, 0.0, 0.1751], ["Ge", 0.0, 0.75, 0.1751], ["Ge", 0.25, 0.5, 0.1751], ["Ge", 0.5, 0.25, 0.1751], ["Ge", 0.75, 0.0, 0.1751], ["Ge", 0.5, 0.75, 0.1751], ["Ge", 0.75, 0.5, 0.1751], ["Ge", 0.125, 0.125, 0.1313], ["Ge", 0.375, 0.375, 0.1313], ["Ge", 0.125, 0.625, 0.1313], ["Ge", 0.375, 0.875, 0.1313], ["Ge", 0.625, 0.125, 0.1313], ["Ge", 0.875, 0.375, 0.1313], ["Ge", 0.625, 0.625, 0.1313], ["Ge", 0.875, 0.875, 0.1313], ["Ge", 0.9974, 0.0056, 0.0884], ["Ge", 0.2552, 0.252, 0.0829], ["Ge", 0.001, 0.4955, 0.0898], ["Ge", 0.252, 0.7552, 0.0892], ["Ge", 0.4968, 0.0033, 0.0844], ["Ge", 0.7523, 0.2479, 0.0869], ["Ge", 0.498, 0.4986, 0.0863], ["Ge", 0.7448, 0.7528, 0.0887], ["Ge", 0.1201, 0.3837, 0.0415], ["Ge", 0.3809, 0.1269, 0.034], ["Ge", 0.1297, 0.8853, 0.0472], ["Ge", 0.3717, 0.6329, 0.0447], ["Ge", 0.6296, 0.372, 0.0431], ["Ge", 0.881, 0.1308, 0.0412], ["Ge", 0.6307, 0.88, 0.042], ["Ge", 0.8704, 0.6178, 0.0503], ["Ge", 0.005, 0.2557, 0.9966], ["Ge", 0.2047, 0.0322, 0.9971], ["Ge", 0.9955, 0.7509, 0.0161], ["Ge", 0.2132, 0.5456, 0.0014], ["Ge", 0.5379, 0.2485, 0.9912], ["Ge", 0.7952, 0.9673, 0.0016], ["Ge", 0.5139, 0.7397, 0.0022], ["Ge", 0.7387, 0.5167, 0.0011], ["N", 0.4894, 0.5923, 0.8955], ["O", 0.879, 0.7484, 0.7486], ["Al", 0.4889, 0.3963, 0.5376], ["Ga", 0.9229, 0.9218, 0.7447], ["O", 0.6498, 0.1723, 0.9642], ["O", 0.689, 0.4912, 0.6239], ["Al", 0.7651, 0.65, 0.5116], ["O", 0.1865, 0.3697, 0.6183], ["Al", 0.0724, 0.9029, 0.5776], ["O", 0.0333, 0.4634, 0.6978], ["O", 0.1867, 0.1431, 0.4748], ["Ga", 0.9252, 0.9985, 0.6504], ["Al", 0.9415, 0.4379, 0.5287], ["O", 0.5548, 0.6914, 0.6061], ["O", 0.776, 0.9789, 0.9452], ["Al", 0.4435, 0.2921, 0.9056], ["Al", 0.2873, 0.24, 0.5125], ["O", 0.0461, 0.8681, 0.7811], ["O", 0.4194, 0.0115, 0.8171], ["N", 0.8882, 0.84, 0.9898], ["O", 0.2341, 0.5578, 0.8592], ["O", 0.205, 0.7291, 0.9155], ["Ga", 0.6336, 0.5978, 0.9267], ["N", 0.2305, 0.9925, 0.9414], ["Ga", 0.8784, 0.7328, 0.8563], ["Al", 0.8815, 0.4476, 0.6844], ["Al", 0.3816, 0.0921, 0.6605], ["Al", 0.5403, 0.7672, 0.7254], ["Al", 0.5113, 0.2575, 0.7185], ["Al", 0.8004, 0.0214, 0.8332], ["O", 0.5682, 0.2866, 0.6617], ["Al", 0.2653, 0.7177, 0.7504], ["Al", 0.247, 0.822, 0.6553], ["O", 0.6173, 0.7793, 0.6779], ["O", 0.8413, 0.0311, 0.7756], ["O", 0.7596, 0.0113, 0.6721], ["Ga", 0.8374, 0.8191, 0.9352], ["Al", 0.7773, 0.63, 0.7417], ["Ga", 0.1255, 0.4906, 0.6499], ["O", 0.1832, 0.9931, 0.5527], ["Ga", 0.7082, 0.2769, 0.8527], ["Al", 0.2004, 0.1571, 0.9281], ["Al", 0.3321, 0.0392, 0.5679], ["O", 0.3155, 0.8162, 0.7879], ["O", 0.4485, 0.2156, 0.7682], ["O", 0.7861, 0.5711, 0.6927], ["Al", 0.7337, 0.3651, 0.7513], ["O", 0.6274, 0.6623, 0.752], ["O", 0.765, 0.1221, 0.8753], ["O", 0.1415, 0.2537, 0.8923], ["N", 0.3934, 0.1268, 0.5275], ["O", 0.3589, 0.1627, 0.9183], ["O", 0.5356, 0.0508, 0.6561], ["O", 0.3406, 0.7083, 0.6408], ["Ga", 0.1785, 0.9872, 0.4934], ["Al", 0.1605, 0.4708, 0.7308], ["O", 0.5241, 0.9522, 0.4898], ["Al", 0.4132, 0.8571, 0.5135], ["O", 0.8259, 0.5351, 0.5474], ["Al", 0.7141, 0.1214, 0.7663], ["O", 0.7068, 0.0979, 0.5373], ["Al", 0.6341, 0.9247, 0.6553], ["O", 0.0531, 0.1095, 0.823], ["O", 0.4684, 0.7235, 0.5349], ["O", 0.5484, 0.9985, 0.9172], ["O", 0.5158, 0.5415, 0.6686], ["N", 0.5251, 0.8111, 0.8451], ["O", 0.7715, 0.508, 0.945], ["N", 0.6661, 0.9136, 0.6005], ["O", 0.4269, 0.9135, 0.5666], ["O", 0.9711, 0.4417, 0.477], ["Al", 0.3867, 0.5083, 0.8581], ["O", 0.4075, 0.6683, 0.727], ["N", 0.0276, 0.9223, 0.4865], ["Ga", 0.5462, 0.8337, 0.905], ["Al", 0.0244, 0.7626, 0.4965], ["Al", 0.8935, 0.4198, 0.9166], ["Al", 0.7428, 0.2508, 0.5287], ["Ga", 0.5671, 0.9178, 0.8039], ["O", 0.273, 0.5315, 0.9515], ["N", 0.1262, 0.1654, 0.978], ["O", 0.0661, 0.6158, 0.6244], ["O", 0.7872, 0.4991, 0.7747], ["Al", 0.1346, 0.2332, 0.8362], ["O", 0.8181, 0.8835, 0.4451], ["N", 0.9623, 0.6217, 0.8211], ["O", 0.923, 0.3208, 0.9568], ["O", 0.5314, 0.493, 0.4997], ["N", 0.9102, 0.9494, 0.593], ["Al", 0.0124, 0.7119, 0.7762], ["O", 0.8239, 0.8801, 0.847], ["O", 0.364, 0.8916, 0.8908], ["Ga", 0.4219, 0.6236, 0.5808], ["O", 0.1156, 0.6653, 0.4625], ["Al", 0.7582, 0.0385, 0.5839], ["O", 0.4837, 0.4619, 0.5883], ["Al", 0.6813, 0.0838, 0.9214], ["N", 0.472, 0.5434, 0.8128], ["O", 0.9044, 0.4217, 0.6294], ["O", 0.5804, 0.3966, 0.7381], ["O", 0.8981, 0.6858, 0.4898], ["O", 0.1937, 0.9134, 0.8481], ["O", 0.326, 0.3162, 0.4649], ["N", 0.1477, 0.6094, 0.7652], ["Al", 0.5706, 0.8086, 0.5702], ["Ga", 0.374, 0.9667, 0.7592], ["O", 0.6554, 0.0484, 0.8104], ["O", 0.7836, 0.2868, 0.4795], ["O", 0.4858, 0.3463, 0.9537], ["O", 0.0451, 0.4928, 0.9112], ["O", 0.5901, 0.2785, 0.5345], ["O", 0.2531, 0.517, 0.6881], ["N", 0.5238, 0.9102, 0.7475], ["Ga", 0.5231, 0.5318, 0.7611], ["Ga", 0.8992, 0.2668, 0.6092], ["Ga", 0.4433, 0.1849, 0.8243], ["Al", 0.1728, 0.4159, 0.8855], ["Al", 0.3932, 0.0112, 0.9242], ["O", 0.2026, 0.7968, 0.7088], ["O", 0.2966, 0.1264, 0.6143], ["Al", 0.8203, 0.5355, 0.6021], ["O", 0.6011, 0.1372, 0.4584], ["O", 0.1042, 0.3878, 0.8342], ["N", 0.4496, 0.784, 0.9538], ["Ga", 0.1161, 0.5455, 0.8194], ["Al", 0.213, 0.4168, 0.5642], ["O", 0.1382, 0.8688, 0.6234], ["O", 0.266, 0.5762, 0.5726], ["Ga", 0.5686, 0.652, 0.8412], ["O", 0.3332, 0.3835, 0.8848], ["O", 0.7135, 0.7613, 0.5444], ["N", 0.5439, 0.2532, 0.8636], ["N", 0.9522, 0.7385, 0.9073], ["Al", 0.208, 0.8773, 0.9015], ["O", 0.8731, 0.307, 0.5538], ["O", 0.2782, 0.2097, 0.8167], ["Ga", 0.802, 0.8143, 0.5901], ["O", 0.0704, 0.76, 0.5499], ["O", 0.3029, 0.9638, 0.6749], ["O", 0.8178, 0.3299, 0.7088], ["O", 0.2091, 0.3391, 0.749], ["Al", 0.5573, 0.4223, 0.635], ["O", 0.6125, 0.6107, 0.986], ["Al", 0.2885, 0.2103, 0.757], ["O", 0.6874, 0.7549, 0.9209], ["Al", 0.8293, 0.5155, 0.8284], ["Al", 0.6524, 0.639, 0.6471], ["O", 0.7346, 0.2594, 0.7917], ["O", 0.0731, 0.4909, 0.5516], ["O", 0.1668, 0.2585, 0.5517], ["O", 0.6438, 0.1655, 0.7211], ["O", 0.3388, 0.3745, 0.5374], ["Al", 0.13, 0.9882, 0.8047], ["N", 0.0023, 0.9771, 0.6989], ["N", 0.2862, 0.8611, 0.4793], ["N", 0.8197, 0.3953, 0.8663], ["Al", 0.3769, 0.6027, 0.6768], ["Al", 0.3569, 0.8755, 0.8369], ["Al", 0.5491, 0.1206, 0.5151], ["O", 0.3709, 0.1979, 0.6999], ["O", 0.0845, 0.646, 0.9825], ["Ga", 0.1621, 0.9675, 0.7103], ["Al", 0.1649, 0.2161, 0.6041], ["N", 0.6741, 0.6482, 0.4636], ["N", 0.2274, 0.0441, 0.7573], ["O", 0.0231, 0.1719, 0.6231], ["Ga", 0.3585, 0.6599, 0.9301], ["O", 0.7994, 0.6805, 0.6213], ["Al", 0.1189, 0.6302, 0.575], ["Al", 0.666, 0.154, 0.6651], ["O", 0.7338, 0.6324, 0.8461], ["O", 0.7631, 0.1726, 0.6174], ["Al", 0.0718, 0.646, 0.9254]]}, "definitions": "The barrier for holes is the channel's valence edge less the insulator's, and that for electrons is the insulator's conduction edge less the channel's. By our own rule, the glass's valence edge passes over one filled level for every 20 anions, which in oxides usually puts it 0.2 to 0.7 eV under the highest, and with nitrogen can put it further. Its conduction edge passes over up to as many empty levels that are spread over fewer than ten atoms.", "run_times": ["r²SCAN and HSE06 on the channel's crystal in our DFT code (8 atoms): 44 s on 16 vCPUs (Intel Xeon).", "melt, quench and vibrations of the glass with PET-MAD, 6 runs (125 atoms): 2,751 to 3,594 s each on 4 vCPUs (AMD EPYC).", "r²SCAN relaxation of the glass in our DFT code, 6 runs (125 atoms): 115 to 671 s each on 16 vCPUs (AMD EPYC, Intel Xeon).", "levels of the glass in our DFT code, once with HSE06 and twice with dielectric-dependent PBE0, 6 runs (125 atoms): 242 to 431 s each on 16 vCPUs (AMD EPYC, Intel Xeon).", "melt and quench of the insulator on the channel with PET-MAD, 10 runs (261 atoms): 768 to 1,365 s each on 16 vCPUs (AMD EPYC, Intel Xeon).", "r²SCAN relaxation of the stack in our DFT code, 10 runs (261 atoms): 346 to 709 s each on 16 vCPUs (Intel Xeon)."]}